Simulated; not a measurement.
{"formula": "TaMn2Fe5", "space_group": "I4/mmm", "property": "orbital make-up of the electronic states", "method": {"name": "r²SCAN, with Löwdin's projections of the states", "program": "our DFT code", "known_error": "In our tests on 61 crystals, our DFT code and VASP agreed within 0.05 eV on a centre and 1 point on a share nine times in ten, but another choice of orbitals often changes a share by 10 to 60% of itself, and typically moves a centre by 0.1 eV, or by 0.3 for an early metal's d and 0.7 for a metal's p."}, "notes": ["Our DFT code projects the states on free atoms' orbitals, made orthogonal by Löwdin's method, and our own script averages over energy, so counts and shares are approximate.", "A shell's centre is the mean energy of the middle 80% of its filled states, over all its element's atoms, and its marks are the means around their 10% and 90% points. Its count includes its share of the bonds, so a formally empty shell has one too.", "Energies are from the Fermi level, and states are counted down to −12 eV, or −17 for Ta 5d. A shell may have gaps between its marks, so its centre is a mean and needn't be a level. Weight in a distant band can pull a mark far out, and the centre too.", "Densities of states are of both spins, and are converged to about 5%, except beside narrow peaks and in dips. Those at the Fermi level are averaged over about 0.1 eV, so beside a steep edge they take in its tail.", "The rest of the states lies in shells that aren't named, such as most elements' outer s, or in no orbital, as between the atoms. Most metals' empty p shells aren't projected on, so their neighbours' counts and shares take in part of that weight.", "These states are calculated without spin–orbit coupling, which would split Ta 5d.", "The remaining notes are on the crystal's structure and ground state.", "r²SCAN puts the magnetic metals Cr, Fe and Co too low in energy beside many of their compounds, so one that has been made can seem unstable, most of all where that element is among its competing phases.", "r²SCAN can give a metal moments that are too large, or that the real one lacks, and can choose the wrong order."], "structure": {"cell": {"a": 3.551, "c": 16.446}, "sites": [["Ta", "2a", 0, 0, 0], ["Mn", "4e", 0, 0, 0.2532], ["Fe", "2b", 0, 0, 0.5], ["Fe", "8g", 0, 0.5, 0.1264]], "relaxed_in": "r²SCAN", "starting_structure": "a calculated one from the Alexandria database"}, "values": {"filled_shells": {"Ta 5d": {"electrons_per_atom": 4.2, "centre_eV": -3.04, "lower_mark_eV": -5.0, "upper_mark_eV": -0.9}, "Mn 3d": {"electrons_per_atom": 5.6, "centre_eV": -3.18, "lower_mark_eV": -4.6, "upper_mark_eV": -1.0}, "Fe 3d": {"electrons_per_atom": 6.7, "centre_eV": -2.66, "lower_mark_eV": -4.5, "upper_mark_eV": -0.8}}, "states_at_the_fermi_level_per_eV_per_atom": 0.63, "mean_states_per_eV_per_atom_in_ranges_from_the_fermi_level": {"−1.5 to 0 eV": 0.96, "−0.3 to 0 eV": 0.66, "0 to 0.3 eV": 0.62, "0 to 1.5 eV": 0.85}, "shares_at_the_fermi_level_percent": {"Fe 3d": 54, "Mn 3d": 26, "Ta 5d": 5, "the rest": 15}, "states_at_the_fermi_level_per_eV_per_atom_of_its_element": {"Ta 5d": 0.23, "Mn 3d": 0.66, "Fe 3d": 0.54}}, "ground_state": {"method": "r²SCAN", "program": "our DFT code", "energy_above_hull_meV_per_atom": 147, "magnetic_order": "antiferromagnetic"}, "notes_on_the_results": {"notes": ["Within 1.5 eV of the Fermi level the density of states, per eV and atom and averaged over about 0.1 eV, is highest (1.28) at +0.90 eV. Within 1.5 eV of the Fermi level it is lowest (0.51) at +0.40 eV."]}, "run_times": {"this_property": ["Our DFT code, r²SCAN single point with density of states (16 atoms, 300 k-points, 1,444-point k-mesh for the density of states, spin-polarised): 88 s on 16 vCPUs (AMD EPYC)."]}}